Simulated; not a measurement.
{"series": "The ions of NbO(OMe)ₙ, in the gas", "what_changes": "the number of OMe ligands, n", "about": "These values are gathered from the members' own records, and the series may have further members that aren't given here. A pair of members is compared in the methods that have both. The methods disagree on it if two put it in opposite orders, each by more than any stated margin, and it's otherwise too close to tell if one is within that margin. Signs are counted likewise. A percentage is null where the mean size is within the margin. Agreement between methods doesn't show that they're right.", "quantities": [{"quantity": "the vertical ionisation energy, in eV", "methods_and_checks": ["Single points in PySCF, in a triple-zeta basis with diffuse functions (quadruple zeta for CCSD(T)), on ωB97X-D3(BJ) structures, with a shared spin–orbit shift and, unless the value is vertical, zero-point energy. A member may never have been made. The check that follows covers only the members that are marked as within it. On 24 measured vertical ionisation energies of transition metals' compounds (d⁰ and d¹⁰ halides and oxides, metallocenes and two carbonyls), ωB97M-V is off by a mean of 0.22 eV (2.3%), which passes the limit of 5% that was set beforehand, as do its trends."], "members": [{"member": "NbO", "ωB97M-V": 7.02, "PBE0-D3(BJ)": 7.31, "r²SCAN-D4": 7.48, "B2GP-PLYP-D3(BJ)": 7.1, "CCSD(T)": 7.18}, {"member": "NbO(OMe)", "ωB97M-V": 7.19, "PBE0-D3(BJ)": 7.23, "r²SCAN-D4": 7.17, "B2GP-PLYP-D3(BJ)": 7.04, "CCSD(T)": 7.1}, {"member": "NbO(OMe)2", "ωB97M-V": 7.47, "PBE0-D3(BJ)": 7.42, "r²SCAN-D4": 7.31, "B2GP-PLYP-D3(BJ)": 7.24, "CCSD(T)": 7.38}, {"member": "NbO(OMe)3", "ωB97M-V": 10.29, "PBE0-D3(BJ)": 9.73, "r²SCAN-D4": 9.32, "B2GP-PLYP-D3(BJ)": 10.17}], "agreement": {"margin": 0.05, "all methods": {"on_each_member's_sign": {"agree": 4, "disagree": 0}, "on_each_pair's_order": {"agree": 4, "disagree": 2}}, "PBE0-D3(BJ) against ωB97M-V": {"on_each_member's_sign": {"agree": 4, "disagree": 0}, "on_each_pair's_order": {"agree": 5, "disagree": 1}, "mean_difference": -0.07, "mean_absolute_difference_as_percent_of_the_mean_size": 2.9, "mean_absolute_difference_in_changes_between_members_as_percent_of_their_mean_size": 26.2}, "r²SCAN-D4 against ωB97M-V": {"on_each_member's_sign": {"agree": 4, "disagree": 0}, "on_each_pair's_order": {"agree": 4, "disagree": 2}, "mean_difference": -0.172, "mean_absolute_difference_as_percent_of_the_mean_size": 5.0, "mean_absolute_difference_in_changes_between_members_as_percent_of_their_mean_size": 43.9}, "B2GP-PLYP-D3(BJ) against ωB97M-V": {"on_each_member's_sign": {"agree": 4, "disagree": 0}, "on_each_pair's_order": {"agree": 5, "disagree": 1}, "mean_difference": -0.105, "mean_absolute_difference_as_percent_of_the_mean_size": 1.8, "mean_absolute_difference_in_changes_between_members_as_percent_of_their_mean_size": 9.5}, "CCSD(T) against ωB97M-V": {"on_each_member's_sign": {"agree": 3, "disagree": 0}, "on_each_pair's_order": {"agree": 2, "disagree": 1}, "mean_difference": -0.00667, "mean_absolute_difference_as_percent_of_the_mean_size": 1.6, "mean_absolute_difference_in_changes_between_members_as_percent_of_their_mean_size": 55.6}}}, {"quantity": "the adiabatic ionisation energy, in eV", "methods_and_checks": ["Single points in PySCF, in a triple-zeta basis with diffuse functions (quadruple zeta for CCSD(T)), on ωB97X-D3(BJ) structures, with a shared spin–orbit shift and, unless the value is vertical, zero-point energy. A member may never have been made. Each ion has the lowest form that any start reached. Other isomers weren't searched for, and may lie lower. The check that follows covers only the members that are marked as within it. On 23 measured adiabatic ionisation energies of transition metals' compounds (small oxides, carbonyls, Cp compounds and three monofluorides), ωB97M-V is off by a mean of 0.22 eV (2.9%), which passes the limit of 5% that was set beforehand, as do its trends."], "members": [{"member": "NbO", "note": "It's within the check.", "ωB97M-V": 6.98, "PBE0-D3(BJ)": 7.26, "r²SCAN-D4": 7.47, "B2GP-PLYP-D3(BJ)": 7.11, "CCSD(T)": 7.18}, {"member": "NbO(OMe)", "ωB97M-V": 6.97, "PBE0-D3(BJ)": 6.99, "r²SCAN-D4": 6.94, "B2GP-PLYP-D3(BJ)": 6.82, "CCSD(T)": 6.88}, {"member": "NbO(OMe)2", "ωB97M-V": 7.16, "PBE0-D3(BJ)": 7.09, "r²SCAN-D4": 7.0, "B2GP-PLYP-D3(BJ)": 6.96, "CCSD(T)": 7.09}, {"member": "NbO(OMe)3", "ωB97M-V": 9.5, "PBE0-D3(BJ)": 9.33, "r²SCAN-D4": 9.26, "B2GP-PLYP-D3(BJ)": 9.62}], "agreement": {"margin": 0.05, "all methods": {"on_each_member's_sign": {"agree": 4, "disagree": 0}, "on_each_pair's_order": {"agree": 4, "disagree": 1, "too_close_to_tell": 1}}, "PBE0-D3(BJ) against ωB97M-V": {"on_each_member's_sign": {"agree": 4, "disagree": 0}, "on_each_pair's_order": {"agree": 4, "disagree": 1, "too_close_to_tell": 1}, "mean_difference": 0.015, "mean_absolute_difference_as_percent_of_the_mean_size": 1.8, "mean_absolute_difference_in_changes_between_members_as_percent_of_their_mean_size": 18.5}, "r²SCAN-D4 against ωB97M-V": {"on_each_member's_sign": {"agree": 4, "disagree": 0}, "on_each_pair's_order": {"agree": 4, "disagree": 1, "too_close_to_tell": 1}, "mean_difference": 0.015, "mean_absolute_difference_as_percent_of_the_mean_size": 3.0, "mean_absolute_difference_in_changes_between_members_as_percent_of_their_mean_size": 29.9}, "B2GP-PLYP-D3(BJ) against ωB97M-V": {"on_each_member's_sign": {"agree": 4, "disagree": 0}, "on_each_pair's_order": {"agree": 4, "disagree": 1, "too_close_to_tell": 1}, "mean_difference": -0.025, "mean_absolute_difference_as_percent_of_the_mean_size": 2.0, "mean_absolute_difference_in_changes_between_members_as_percent_of_their_mean_size": 16.2}, "CCSD(T) against ωB97M-V": {"on_each_member's_sign": {"agree": 3, "disagree": 0}, "on_each_pair's_order": {"agree": 1, "disagree": 1, "too_close_to_tell": 1}, "mean_difference": 0.0133, "mean_absolute_difference_as_percent_of_the_mean_size": 1.7, "mean_absolute_difference_in_changes_between_members_as_percent_of_their_mean_size": 152.6}}}, {"quantity": "the adiabatic electron affinity, in eV", "methods_and_checks": ["Single points in PySCF, in a triple-zeta basis with diffuse functions (quadruple zeta for CCSD(T)), on ωB97X-D3(BJ) structures, with a shared spin–orbit shift and, unless the value is vertical, zero-point energy. A member may never have been made. Each ion has the lowest form that any start reached. Other isomers weren't searched for, and may lie lower. The check that follows covers only the members that are marked as within it. On 36 measured adiabatic electron affinities of transition metals' compounds (mostly oxides and carbonyls, with only two halides), ωB97M-V is off by a mean of 0.20 eV (9.8%), which passes the limit of 12% that was set beforehand, as do its trends."], "members": [{"member": "NbO", "note": "It's within the check. In the reference determinant of B2GP-PLYP-D3(BJ), NbO⁻ is a mixture of spins (⟨S²⟩ is 2.24, against 2.00 for a pure triplet), which makes B2GP-PLYP-D3(BJ) less sure.", "ωB97M-V": 1.16, "PBE0-D3(BJ)": 0.93, "r²SCAN-D4": 0.87, "B2GP-PLYP-D3(BJ)": 1.02, "CCSD(T)": 1.26}, {"member": "NbO(OMe)", "note": "The doublet of NbO(OMe)⁻ lies too close to its quartet to be sure of its spin.", "ωB97M-V": 1.05, "PBE0-D3(BJ)": 1.08, "r²SCAN-D4": 1.04, "B2GP-PLYP-D3(BJ)": 0.94, "CCSD(T)": 1.08}, {"member": "NbO(OMe)2", "ωB97M-V": 0.88, "PBE0-D3(BJ)": 0.73, "r²SCAN-D4": 0.68, "B2GP-PLYP-D3(BJ)": 0.82, "CCSD(T)": 0.94}, {"member": "NbO(OMe)3", "ωB97M-V": 0.07, "PBE0-D3(BJ)": 0.04, "r²SCAN-D4": 0.05, "B2GP-PLYP-D3(BJ)": -0.14}], "agreement": {"margin": 0.05, "all methods": {"on_each_member's_sign": {"agree": 3, "disagree": 1}, "on_each_pair's_order": {"agree": 5, "disagree": 1}}, "PBE0-D3(BJ) against ωB97M-V": {"on_each_member's_sign": {"agree": 3, "disagree": 0, "too_close_to_tell": 1}, "on_each_pair's_order": {"agree": 5, "disagree": 1}, "mean_difference": -0.095, "mean_absolute_difference_as_percent_of_the_mean_size": 13.9, "mean_absolute_difference_in_changes_between_members_as_percent_of_their_mean_size": 26.2}, "r²SCAN-D4 against ωB97M-V": {"on_each_member's_sign": {"agree": 3, "disagree": 0, "too_close_to_tell": 1}, "on_each_pair's_order": {"agree": 5, "disagree": 1}, "mean_difference": -0.13, "mean_absolute_difference_as_percent_of_the_mean_size": 16.5, "mean_absolute_difference_in_changes_between_members_as_percent_of_their_mean_size": 29.7}, "B2GP-PLYP-D3(BJ) against ωB97M-V": {"on_each_member's_sign": {"agree": 3, "disagree": 1}, "on_each_pair's_order": {"agree": 6, "disagree": 0}, "mean_difference": -0.13, "mean_absolute_difference_as_percent_of_the_mean_size": 16.5, "mean_absolute_difference_in_changes_between_members_as_percent_of_their_mean_size": 14.0}, "CCSD(T) against ωB97M-V": {"on_each_member's_sign": {"agree": 3, "disagree": 0}, "on_each_pair's_order": {"agree": 3, "disagree": 0}, "mean_difference": 0.0633, "mean_absolute_difference_as_percent_of_the_mean_size": 6.1, "mean_absolute_difference_in_changes_between_members_as_percent_of_their_mean_size": 25.0}}}, {"quantity": "the peak of the total cross section for ionisation by electrons, in Å²", "methods_and_checks": ["The binary-encounter-Bethe (BEB) model, on PySCF's Hartree–Fock orbitals with its threshold moved to DFT's ionisation energy, or on G₀W₀'s levels from ωB97X-D3(BJ). Both have core potentials beyond Ne. On 1 measured peak cross section of a transition metal's compound, BEB on Hartree–Fock's levels is off by 0.30 Å² (2.0%), but that is too few to judge."], "members": [{"member": "NbO", "BEB on Hartree–Fock's levels": 6.87, "BEB on G₀W₀'s levels": 7.9}, {"member": "NbO(OMe)", "BEB on Hartree–Fock's levels": 10.5, "BEB on G₀W₀'s levels": 12.2}, {"member": "NbO(OMe)2", "BEB on Hartree–Fock's levels": 13.9, "BEB on G₀W₀'s levels": 16.2}, {"member": "NbO(OMe)3", "BEB on Hartree–Fock's levels": 17.4, "BEB on G₀W₀'s levels": 20.6}], "agreement": {"BEB on G₀W₀'s levels against BEB on Hartree–Fock's levels": {"on_each_member's_sign": {"agree": 4, "disagree": 0}, "on_each_pair's_order": {"agree": 6, "disagree": 0}, "mean_difference": 2.06, "mean_absolute_difference_as_percent_of_the_mean_size": 16.9, "mean_absolute_difference_in_changes_between_members_as_percent_of_their_mean_size": 20.3}}}, {"quantity": "the mean static electronic polarisability, in Å³", "methods_and_checks": ["ωB97M-V without its VV10 term, in PySCF, with all electrons in x2c-TZVPPall and diffuse functions. The polarisability is the electronic part alone, from the dipole in small static fields. The check that follows covers only the members that are marked as within it. On 16 measured polarisabilities (of hydrides, halides, three metallocenes and OsO4), ωB97M-V is off by a mean of 0.31 Å³ (3.6%), which passes the limit of 6% that was set beforehand, as do its trends."], "members": [{"member": "NbO", "ωB97M-V": 15.2}, {"member": "NbO(OMe)", "ωB97M-V": 12.5}, {"member": "NbO(OMe)2", "ωB97M-V": 12.4}, {"member": "NbO(OMe)3", "ωB97M-V": 14.3}]}]}